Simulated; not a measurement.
{"formula": "Co6InAs4", "space_group": "P-6m2", "property": "magnetic moments under pressure", "method": {"name": "r²SCAN, from cells of slightly less and more volume with the shape and atoms relaxed, at 0 K", "program": "dft", "known_error": "In our tests of r²SCAN on three strongly magnetic metals, the net moment's fall with pressure was within 12% of the measured one in two of them, but three times too small in YFe₂, and in 29 crystals whose d ln m/d ln V was 1 or more, another meta-GGA found no magnetic order in half, and typically differed by a factor of two in the rest."}, "notes": ["The remaining notes are on the crystal's structure and ground state.", "r²SCAN puts the magnetic metals Cr, Fe and Co too low in energy beside many of their compounds, so one that has been made can seem unstable, most of all where that element is among its competing phases.", "r²SCAN can give a metal moments that are too large, or that the real one lacks, and can choose the wrong order."], "caution": "The crystal's structure or ground state is in some doubt; see the notes after the results.", "structure": {"cell": {"a": 6.93, "c": 3.491}, "sites": [["Co", "3j", 0.5342, 0.4658, 0], ["Co", "3k", 0.1969, 0.8031, 0.5], ["In", "1a", 0, 0, 0], ["As", "1c", "1/3", "2/3", 0], ["As", "3k", 0.8113, 0.1887, 0.5]], "relaxed_in": "r²SCAN", "starting_structure": "a calculated one from the Alexandria database"}, "values": {"log_moment_slope_with_log_volume": 4.22, "hydrostatic_bulk_modulus_GPa": 145}, "ground_state": {"method": "r²SCAN", "program": "dft", "energy_above_hull_meV_per_atom": 170, "magnetic_order": "antiferromagnetic"}, "notes_on_the_results": {"notes": ["With 2% less and more volume (steps of 0.02 in ln V), and the shape and atoms relaxed, in the same magnetic order, the pressure changes by +3.05 and −2.75 GPa, which is a bulk modulus of 145 GPa. Each 1% of volume changes a by 0.28% and c by 0.43%.", "The integral of the spin density's size, which is 0.41 μB per atom, changes by −8.70% when squeezed and by +8.20% when stretched, so d ln m/d ln V is 4.22.", "The remaining notes are on the crystal's structure and ground state.", "A non-collinear magnetic order, of which none was calculated, is likely to be lower.", "In its magnetic order, a distortion shifts atoms by up to 0.01 Å, which is averaged out in the structure that is given."]}, "run_times": {"this_property": ["r²SCAN relaxation in a fixed cell, 7 runs (22 atoms, 300 k-points, spin-polarised): from 80 s (2 steps) to 7.9 min (3 steps) on 16 vCPUs, summing to 36 min."]}}